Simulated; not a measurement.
{"formula": "Na2Mg3H8", "space_group": "C2/m", "property": "relaxed structure and formation energy", "method": {"name": "r²SCAN", "program": "dft", "known_error": "On compounds other than oxides and halides in our tests, it missed measured formation enthalpies by 0.06 eV per atom and volumes by 1.6% on average. Its competing phases and elements may have used any of our builds. Put on one zero, their energies agreed within 0.13 meV per atom in nine of ten, but about one magnetic run in fifty ended in another state."}, "notes": ["A learned potential took the relaxation's first steps, and DFT finished it. No distortion of lower symmetry was looked for, except any that an order of spins or orbitals brings, so the crystal may be unstable against one.", "The hull is built from a list of measured and predicted phases of these elements, in the same method. Most of those were relaxed by a learned potential and then loosely by DFT, which in a few left the potential's cell as it was.", "The formation energy leaves out zero-point energy, which matters with so much hydrogen.", "A label such as Mg1 counts that element's sites, in the structure's order.", "The formation energy is relative to bcc Na, hcp Mg and H₂ molecules.", "Our list of phases has no other structure of this formula, so none was compared.", "The gap in r²SCAN is typically 20 to 30% too narrow, by our tests."], "values": {"formation_energy_eV_per_atom": -0.282, "energy_above_hull_meV_per_atom": 9, "cohesive_energy_eV_per_atom": 2.28, "band_gap_eV": 4.27, "gap_is_direct": false, "least_direct_gap_eV": 4.56, "density_g_per_cm3": 1.33, "volume_Å3_per_atom": 12.18, "magnetic_order": "none", "dimensions_of_bonding": 3, "is_polar": false, "nearest_neighbours_Å": {"Mg–H": 1.93, "Na–H": 2.24}, "neighbours": {"Na": "6 H at 2.24 to 2.45 Å [distorted NaH₆ trigonal prism]", "Mg1": "6 H (4 at 1.94 and 2 at 1.99 Å) [MgH₆ octahedron, angles 81 to 99°]", "Mg2": "6 H (4 at 1.93 and 2 at 2.04 Å) [MgH₆ octahedron, angles 78 to 100°]", "H1": "3 Mg (1 at 1.99 and 2 at 2.04 Å) and 1 Na at 2.43 Å", "H2": "2 Mg at 1.93 Å (97° apart) and 1 Na at 2.24 Å", "H3": "2 Mg at 1.93 and 1.94 Å (101° apart) and 2 Na at 2.25 and 2.45 Å"}, "shortest_distances_of_other_pairs_Å": {"Mg–Mg": 2.9, "Na–Mg": 3.38, "Na–Na": 3.61}, "lowest_mixture_of_other_formulas": [{"formula": "NaMgH3", "space_group": "Pnma", "share_of_atoms": 0.769, "formation_energy_eV_per_atom": -0.299, "structure_is_from": "the Materials Project"}, {"formula": "MgH2", "space_group": "P4_2/mnm", "share_of_atoms": 0.231, "formation_energy_eV_per_atom": -0.265, "structure_is_from": "the Materials Project"}], "energy_above_that_mixture_meV_per_atom": 9}, "structure": {"cell": {"a": 10.968, "b": 6.069, "c": 5.086, "beta": 110.7}, "sites": [["Na", "4i", 0.2837, 0, 0.8465], ["Mg", "2a", 0, 0, 0], ["Mg", "4h", 0, 0.2612, 0.5], ["H", "4i", 0.0961, 0, 0.413], ["H", "4i", 0.3944, 0, 0.5513], ["H", "8j", 0.1037, 0.2175, 0.8925]], "relaxed_in": "r²SCAN", "before_relaxation": {"source": "a calculated one from the Alexandria database", "space_group": "C2/m", "cell": {"a": 10.906, "b": 6.064, "c": 5.09, "beta": 110.56}, "sites": [["Na", "4i", 0.2847, 0, 0.8478], ["Mg", "2a", 0, 0, 0], ["Mg", "4h", 0, 0.2612, 0.5], ["H", "4i", 0.0978, 0, 0.414], ["H", "4i", 0.3932, 0, 0.5518], ["H", "8j", 0.1045, 0.2179, 0.8924]]}}, "notes_on_the_results": {"notes": ["Through its 6 H, Na shares edges with 2 Na and 3 Mg, and corners with 7 Mg. Through its 6 H, Mg1 shares edges with 2 Na and 4 Mg, and corners with 6 Na. Through its 6 H, Mg2 shares edges with 2 Na and 4 Mg, and corners with 4 Na.", "The relaxed crystal is itself among the listed phases, one from Alexandria.", "No moments survive from a start with parallel spins.", "The band gap is indirect, from the zone-boundary point k = (1, 0, 0) to Γ. The least direct gap lies at a point near k = (0.86, 0, −0.46). Here k is in the reciprocal axes of the conventional cell."]}, "run_times": {"relaxation_and_ground_state": ["The learned potential PET-MAD, first guess at the structure, which DFT may not use (13 atoms): 13 s on 4 vCPUs (AMD EPYC).", "r²SCAN single point, 2 runs (13 atoms): 11 s (240 k-points) and 14 s (60 k-points, spin-polarised) on 4 vCPUs (Intel Xeon).", "r²SCAN relaxation (13 atoms, 60 k-points, 5 steps): 14 s on 4 vCPUs (Intel Xeon).", "r²SCAN single point with band energies (13 atoms, 60 k-points, bands at 112 k-points): 4 s on 16 vCPUs (AMD EPYC).", "r²SCAN single point with band energies, 2 runs (13 atoms, 60 k-points): 7 s (bands at 10 k-points) and 8 s (bands at 25 k-points) on 4 vCPUs (Intel Xeon).", "Together these used 5.5 vCPU-minutes."]}}